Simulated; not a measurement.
{"formula": "NaYP2S6", "space_group": "P-1", "property": "band gap under pressure", "method": {"name": "r²SCAN, from cells of slightly less and more volume with the shape and atoms relaxed, at 0 K", "program": "dft", "known_error": "In our tests of r²SCAN on nine mostly stiff crystals without moments, the gap's dE/d ln V was on average 1.0 eV from the measured one and its dE/dP 7 meV per GPa, though a soft crystal's error per GPa can be many times that."}, "notes": ["The remaining notes are on the crystal's structure and ground state.", "The gap in r²SCAN is typically 20 to 30% too narrow, by our tests."], "caution": "Some of these results are doubtful; see the notes after them.", "structure": {"cell": {"a": 6.937, "b": 7.16, "c": 9.172, "alpha": 87.09, "beta": 87.99, "gamma": 87.8}, "sites": [["Na", "2i", 0.0307, 0.1019, 0.2228], ["Y", "2i", 0.4781, 0.619, 0.248], ["P", "2i", 0.148, 0.5391, 0.5282], ["P", "2i", 0.4343, 0.8925, 0.9355], ["S", "2i", 0.1479, 0.5343, 0.7488], ["S", "2i", 0.1963, 0.7891, 0.4275], ["S", "2i", 0.2065, 0.8003, 0.0595], ["S", "2i", 0.3325, 0.3367, 0.4508], ["S", "2i", 0.3573, 0.317, 0.0617], ["S", "2i", 0.372, 0.0188, 0.7414]], "relaxed_in": "r²SCAN", "starting_structure": "a calculated one from the Open Quantum Materials Database"}, "values": {"gap_slope_with_pressure_meV_per_GPa": null, "gap_slope_with_log_volume_eV": null, "least_direct_gap_slope_with_log_volume_eV": null, "hydrostatic_bulk_modulus_GPa": 28.1}, "ground_state": {"method": "r²SCAN", "program": "dft", "energy_above_hull_meV_per_atom": 0, "band_gap_eV": 2.92, "magnetic_order": "none"}, "notes_on_the_results": {"notes": ["With 2% less and more volume (steps of 0.02 in ln V), and the shape and atoms relaxed, the pressure changes by +0.59 and −0.53 GPa, which is a bulk modulus of 28.1 GPa. Each 1% of volume changes a by 0.40%, b by 0.34% and c by 0.27%, and the angles too.", "The r²SCAN gap changes by −6 meV when squeezed and by −6 meV when stretched. Those make no single slope. The squeezed side alone gives a dE/d ln V of 0.29 eV and the stretched side −0.28, and neither counts as a result.", "The least direct gap changes by −15 meV when squeezed and by −5 meV when stretched. Those make no single slope. The squeezed side alone gives a dE/d ln V of 0.75 eV and the stretched side −0.26, and neither counts as a result."]}, "run_times": {"this_property": ["r²SCAN relaxation in a fixed cell, 11 runs (20 atoms, 96 k-points): from 25 s (4 steps) to 65 s (7 steps) on 16 vCPUs (AMD EPYC), summing to 7.2 min.", "r²SCAN single point with band energies, 3 runs (20 atoms, 24 k-points, bands at 45 k-points): 7 to 14 s each on 16 vCPUs (AMD EPYC), summing to 33 s.", "Together these used 2.1 vCPU-hours."]}}